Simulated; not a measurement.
{"formula": "Ca2YHfSb4", "space_group": "P2/m", "property": "electric field gradients and quadrupole couplings", "method": {"name": "r²SCAN+rVV10", "program": "dft", "known_error": "In our tests on 74 crystals, 83 quadrupole couplings of various elements lay typically 10% from the measured ones, and within 25% four times in five, though small ones can be far off."}, "notes": ["The gradients are for atoms at rest. Vzz is the tensor's principal value of largest size. A coupling is the size of eQVzz/h, for the isotope's tabulated quadrupole moment Q (Stone, IAEA, INDC(NDS)-0833, 2021). A site's number counts its element's sites in the structure's order.", "Spin–orbit coupling is left out, which can move the gradients at and beside Hf and Sb. In our tests it moved some heavy elements' by next to nothing, and Bi's in Bi₂Se₃ by over half."], "caution": "Some of these results are doubtful; see the notes after them.", "structure": {"cell": {"a": 7.459, "b": 4.281, "c": 7.704, "beta": 108.53}, "sites": [["Ca", "1a", 0, 0, 0], ["Ca", "1e", 0.5, 0.5, 0], ["Y", "1f", 0, 0.5, 0.5], ["Hf", "1g", 0.5, 0, 0.5], ["Sb", "2m", 0.2572, 0, 0.7339], ["Sb", "2n", 0.2695, 0.5, 0.273]], "relaxed_in": "r²SCAN+rVV10", "starting_structure": "a calculated one from the Alexandria database"}, "values": {"sites": {"Ca1": {"Vzz_1e21_V_per_m2": -0.22, "asymmetry": 0.52, "isotope": "43Ca", "quadrupole_coupling_size_MHz": 0.22, "highest_NQR_line_MHz": 0.046}, "Ca2": {"Vzz_1e21_V_per_m2": 0.25, "asymmetry": 0.6, "isotope": "43Ca", "quadrupole_coupling_size_MHz": 0.248, "highest_NQR_line_MHz": 0.051}, "Y": {"Vzz_1e21_V_per_m2": -1.16, "asymmetry": 0.81}, "Hf": {"Vzz_1e21_V_per_m2": -3.91, "asymmetry": 0.68, "isotope": "177Hf", "quadrupole_coupling_size_MHz": 319, "highest_NQR_line_MHz": 65.0}, "Sb1": {"Vzz_1e21_V_per_m2": 4.07, "asymmetry": 0.89, "Vzz_axis": "towards a neighbouring Hf", "isotope": "121Sb", "quadrupole_coupling_size_MHz": 53.4, "highest_NQR_line_MHz": 14.4}, "Sb2": {"Vzz_1e21_V_per_m2": -4.96, "asymmetry": 0.55, "Vzz_axis": "at 78° to its shortest bond (to Hf)", "isotope": "121Sb", "quadrupole_coupling_size_MHz": 65.2, "highest_NQR_line_MHz": 18.6}}}, "ground_state": {"method": "r²SCAN+rVV10", "program": "dft", "energy_above_hull_meV_per_atom": 38, "magnetic_order": "none"}, "notes_on_the_results": {"notes": ["By Löwdin's projections, Sb1's p orbital along the axis of Vzz holds 1.31 electrons, and the two across it 1.33 each on average; Sb2's p orbital along the axis of Vzz holds 1.34 electrons, and the two across it 1.31 each on average. These counts move charge from anions to cations, so they compare only between sites with like neighbours, and to about 0.03 electron. In our tests an imbalance of under 0.2 electron followed the gradient poorly.", "At Ca1, Ca2, Y and Hf, a coarser mesh of k-points may change the gradient by up to a quarter, or by 0.04 × 10²¹ V/m² where it is small.", "Where the asymmetry is near 1, Vzz's sign and axis say little."]}, "run_times": {"this_property": ["r²SCAN+rVV10 single point with electric field gradients, 2 runs (8 atoms): 18 s (784 k-points) and 34 s (1,760 k-points) on 16 vCPUs (AMD EPYC).", "r²SCAN+rVV10 single point (8 atoms, 384 k-points): 19 s on 16 vCPUs (AMD EPYC).", "Together these used 19 vCPU-minutes."]}}